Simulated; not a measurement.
{"subject": "A step of wet etching: the Si–O bond of Si(NH₂)₂(OH)–OSiH₃, attacked in water by water, helped by H₃PO₄, with 3 further water molecules", "context": "The cluster is a free molecule that stands for one site of silicon oxynitride, with no lattice to hold it. The etchant is met in hot phosphoric acid. Clusters and etchants are crossed systematically, so this needn't be a workable etch, and one step's rate isn't a film's etch rate.", "cluster_smiles": "N[Si:1](N)(O)[O:2][SiH3]", "etchant_smiles": "[OH2:3].OP(O)(O)=O", "numbered_atoms": "1 is the centre, 2 leaves it, and 3 or an atom like it attacks. Protons on N, O, S and halogens are free to move, so the names are of the starting forms.", "total_charge": 0, "method": {"search": "A learned potential (OrbMol-v2), with a correction for the solvent that we fitted to DFT, searched at random for the complexes, intermediates and saddles, with protons passing directly or by way of the other molecules. It kept only paths on which the named etchant breaks the named bond, though a water may bind the centre too, and which leave the cluster's other bonds whole. So an attack by another of the molecules, on another bond or on a capping group may be faster. Most of that search ran on a quicker network that we taught to copy the potential, which then refined the lowest. All structures are closed shells, so no path by way of radicals, or of the solid's own electrons and holes, was searched.", "structures_and_vibrations": "B3LYP-D4 in PySCF, in a C-PCM continuum of water with SMD's radii (but at least 2 Å for metals), then converged the lowest candidates, followed each saddle downhill to both its ends by relaxations in short steps, and gave the vibrations, by differences of its forces. Its basis is def2-SVP on H to F, and def2-TZVP on heavier atoms without the main groups' f functions, with diffuse functions on N, chalcogens and halogens. Every structure, vibration and energy here is from DFT or beyond. ", "energies": "Final energies are single points by PySCF, in the def2-TZVPD basis with density fitting, in SMD's continuum of water at 25 °C, with SMD18's radii for Br and I and at least 2 Å for each metal. Elements past Kr have def2's scalar-relativistic core potentials, and there is no other relativity, no spin–orbit coupling and no counterpoise correction. The second continuum is C-PCM, with 1.2 times the van der Waals radii (1.32 Å for H, and at least 2.4 Å for metals) and no surface tensions. The values in a vacuum are on the same structures. There most ions with two or more negative charges don't bind their last electrons, which only the basis holds in. CCSD(T) is a composite estimate of its basis limit in a vacuum, with ωB97M-V's solvation energy added: Hartree–Fock in quadruple zeta, MP2's correlation extrapolated from triple and quadruple zeta (both by PySCF), and Psi4's DLPNO-CCSD(T) less its local MP2 in triple zeta, with its normal cut-offs, but for a tight one on pairs and looser ones on triples. The bases are jun-cc-pV(n+d)Z for H, B to F and Al to Cl, cc-pwCVnZ for the d block, and aug-cc-pwCVnZ less its highest diffuse shell for the heavier p block, with core potentials from Cu on. The d block's outer cores and the heavier p block's d shells are correlated, and other cores are frozen. On 14 small reactions of ours, the local approximation was 0.014 eV (0.6% of their mean size) from canonical CCSD(T) on average, and at most 0.04 eV (3%), and bound every complex a little too weakly.", "charges_and_bond_orders": "Charges, Wiberg's bond orders (both in intrinsic atomic orbitals) and frontier levels are ωB97M-V's in SMD. Atoms are numbered by their lines in that point's own structure, and angles are in degrees.", "free_energies": "A free energy adds to each method's energy the zero-point and thermal terms of a rigid rotor and harmonic oscillator, with Grimme's free-rotor entropy for soft modes, at 1 mol/L. Each state is the lowest arrangement that was found for it, with no symmetry number or entropy of conformers, so values are for one bond. Changes of conformer and of hydrogen bonds, the moves of protons away from an intermediate's centre or within the reactants' and products' complexes, and a metal's uptake of water are all taken to be fast.", "barriers_and_rates": "The barrier is the largest rise in free energy along the path, from the separate reactants, their complex, or any intermediate that is reached before that rise's top. B3LYP-D4, with estimated thermal terms, judges which minima off the path are so reached. But where such a minimum seemed deep enough to raise the barrier, and its way in lay within about 30 kJ/mol of that top, ωB97M-V at 25 °C settles it for all methods. Every method's barrier is along the path that is lowest by ωB97M-V, which needn't be its own lowest. Rates are Eyring's, with no tunnelling or recrossing. The continuum is that of pure water at 25 °C at every temperature, which is a rough stand-in for a hot or concentrated bath, and its own entropy is counted in the energy. Bringing molecules together costs a gas's entropy here, so a barrier from the separate reactants probably grows too fast with temperature, by roughly 15 kJ/mol in 100 K, and these rates give no reliable activation energy."}, "known_errors": "These calculations missed their check against measurements, in every method. On 31 measured rates of molecules in water, ωB97M-V's barriers are 13 kJ/mol (17%) off on average, which is over a hundredfold in rate. It orders 49 of 53 clearly different pairs of molecules' rates rightly, but its differences are about as far off as the measured ones are large. Against 19 etch rates of Si, Ge and their compounds, each taken as one site's barrier, it's 27 kJ/mol (30%) off, and orders only 16 of 21 clear pairs rightly, so it doesn't predict selectivities. Its 22 activation energies are 30 kJ/mol (51%) too low on average. No molecule tested an oxidation, fluoride's attack on Si, or any bond of Si or Ge but Si–O, and nothing tested HfO₂, ZrO₂, a low-k film or any III–V compound but AlN. For Si–O bonds, ωB97M-V's barriers are 13 kJ/mol (19%) too high on average for four methylsiloxanes with H₃O⁺ and OH⁻, but 30 (30%) too low against six etch rates of silica. Water's own path also runs in such a bath, so a barrier above water's doesn't mean that this etchant slows the step. In our own tests, three new searches in place of the one, with an earlier and less thorough way of following them up, moved 102 barriers by 4 kJ/mol (6%) on average, 13 of them by over 10, and by at most 26. Converging and vibrating the structures again in a triple-zeta basis on every atom moved 21 smaller cases' barriers by 1.2 kJ/mol (1.4%) on average, and by at most 4. The forces leave out the grid's response. Adding it, on a finer grid, moved 34 structures' free energies by 0.3 kJ/mol on average (0.4% of a typical barrier), and by at most 3.", "separate_reactants": {"about": "The zero of every level is the cluster alone at 1 mol/L, and the etchant together with its waters at 1 mol/L, each in the continuum.", "cluster": {"centre": "Si2", "centre's_charge": 1.85, "centre's_neighbours": [{"atoms": "Si2–O5", "group": "O(Si), which leaves", "length_ang": 1.643, "bond_order": 0.69, "charge": -1.02, "hydrogen_bonds_accepted": 0}, {"atoms": "Si2–N1", "group": "NH₂", "length_ang": 1.702, "bond_order": 0.82, "charge": -1.06, "hydrogen_bonds_accepted": 0, "angle_from_the_leaving_atom": 107}, {"atoms": "Si2–N3", "group": "NH₂", "length_ang": 1.7, "bond_order": 0.83, "charge": -1.06, "hydrogen_bonds_accepted": 0, "angle_from_the_leaving_atom": 117}, {"atoms": "Si2–O4", "group": "OH", "length_ang": 1.658, "bond_order": 0.72, "charge": -0.92, "hydrogen_bonds_accepted": 0, "angle_from_the_leaving_atom": 101}], "highest_filled_eV": -9.888, "lowest_empty_eV": 0.752}, "etchant_with_its_waters": {"molecules": "H₃PO₄ + 4 H₂O", "highest_filled_eV": -11.133}}, "mechanism": "associative: the centre takes a new group, and the bond breaks afterwards", "lowest_path_found": [{"point": "the reactants' complex", "molecules": "Si₂H₉N₂O₂⁺ + H₂PO₄⁻ + 4 H₂O", "free_energy_at_25_C_kJ_per_mol": {"ωB97M-V": -3.2, "PBE0-D3(BJ)": -12.0, "r²SCAN-D4": -11.8, "LC-ωPBE-D3(BJ)": -6.2, "ωB97M-V in C-PCM": -1.7}, "energy_without_thermal_terms_by_ωB97M-V_kJ_per_mol": -73.2, "centre": "Si2", "centre's_charge": 1.89, "centre's_neighbours": [{"atoms": "Si2–O5", "group": "O(Si), which leaves", "length_ang": 1.612, "bond_order": 0.76, "charge": -1.01, "hydrogen_bonds_accepted": 0}, {"atoms": "Si2–N1", "group": "NH₂", "length_ang": 1.676, "bond_order": 0.89, "charge": -1.05, "hydrogen_bonds_accepted": 0, "angle_from_the_leaving_atom": 111}, {"atoms": "Si2–N3", "group": "NH₃", "length_ang": 1.825, "bond_order": 0.54, "charge": -0.82, "hydrogen_bonds_accepted": 0, "angle_from_the_leaving_atom": 103}, {"atoms": "Si2–O4", "group": "OH", "length_ang": 1.618, "bond_order": 0.8, "charge": -0.91, "hydrogen_bonds_accepted": 1, "angle_from_the_leaving_atom": 116}]}, {"point": "saddle 1", "what": "Between the two ends of its descents, Si2–O10 forms and H24 moves from O10 to O13.", "unstable_mode_per_cm": "7, which isn't imaginary", "that_mode_mostly_changes": ["Si2–O10", "O13–H24"], "free_energy_at_25_C_kJ_per_mol": {"ωB97M-V": 11.1, "PBE0-D3(BJ)": 5.5, "r²SCAN-D4": 0.5, "LC-ωPBE-D3(BJ)": 5.0, "ωB97M-V in C-PCM": 22.9}, "energy_without_thermal_terms_by_ωB97M-V_kJ_per_mol": -71.3, "centre": "Si2", "centre's_charge": 1.82, "centre's_neighbours": [{"atoms": "Si2–O5", "group": "O(Si), which leaves", "length_ang": 1.637, "bond_order": 0.71, "charge": -1.02, "hydrogen_bonds_accepted": 0}, {"atoms": "Si2–N1", "group": "NH₂", "length_ang": 1.719, "bond_order": 0.8, "charge": -1.01, "hydrogen_bonds_accepted": 1, "angle_from_the_leaving_atom": 121}, {"atoms": "Si2–N3", "group": "NH₃", "length_ang": 1.905, "bond_order": 0.48, "charge": -0.77, "hydrogen_bonds_accepted": 0, "angle_from_the_leaving_atom": 94}, {"atoms": "Si2–O4", "group": "OH", "length_ang": 1.631, "bond_order": 0.79, "charge": -0.93, "hydrogen_bonds_accepted": 0, "angle_from_the_leaving_atom": 117}, {"atoms": "Si2–O10", "group": "OH(P)", "length_ang": 2.112, "bond_order": 0.28, "charge": -0.83, "hydrogen_bonds_accepted": 0, "angle_from_the_leaving_atom": 86}], "other_changing_bonds": [{"atoms": "O10–H24", "length_ang": 1.062, "bond_order": 0.59}, {"atoms": "O13–H24", "length_ang": 1.439, "bond_order": 0.24}]}, {"point": "intermediate 1", "what": "an adduct", "molecules": "Si₂H₁₁PN₂O₆ + 4 H₂O", "free_energy_at_25_C_kJ_per_mol": {"ωB97M-V": -33.2, "PBE0-D3(BJ)": -35.4, "r²SCAN-D4": -40.4, "LC-ωPBE-D3(BJ)": -38.0, "ωB97M-V in C-PCM": -26.8}, "energy_without_thermal_terms_by_ωB97M-V_kJ_per_mol": -116.0, "centre": "Si2", "centre's_charge": 1.8, "centre's_neighbours": [{"atoms": "Si2–O5", "group": "O(Si), which leaves", "length_ang": 1.661, "bond_order": 0.67, "charge": -1.02, "hydrogen_bonds_accepted": 0}, {"atoms": "Si2–N1", "group": "NH₂", "length_ang": 1.732, "bond_order": 0.78, "charge": -1.01, "hydrogen_bonds_accepted": 1, "angle_from_the_leaving_atom": 122}, {"atoms": "Si2–N3", "group": "NH₃", "length_ang": 1.967, "bond_order": 0.43, "charge": -0.76, "hydrogen_bonds_accepted": 0, "angle_from_the_leaving_atom": 88}, {"atoms": "Si2–O4", "group": "OH", "length_ang": 1.658, "bond_order": 0.74, "charge": -0.93, "hydrogen_bonds_accepted": 0, "angle_from_the_leaving_atom": 117}, {"atoms": "Si2–O10", "group": "O(P)", "length_ang": 1.844, "bond_order": 0.46, "charge": -0.96, "hydrogen_bonds_accepted": 1, "angle_from_the_leaving_atom": 91}]}, {"point": "saddle 2", "what": "Between the two ends of its descents, H17 moves from O14 to N1.", "unstable_mode_per_cm": "312i", "that_mode_mostly_changes": ["N1–H17", "O14–H17"], "free_energy_at_25_C_kJ_per_mol": {"ωB97M-V": -12.1, "PBE0-D3(BJ)": -22.0, "r²SCAN-D4": -29.7, "LC-ωPBE-D3(BJ)": -21.4, "ωB97M-V in C-PCM": 1.0}, "energy_without_thermal_terms_by_ωB97M-V_kJ_per_mol": -95.1, "centre": "Si2", "centre's_charge": 1.82, "centre's_neighbours": [{"atoms": "Si2–O5", "group": "O(Si), which leaves", "length_ang": 1.656, "bond_order": 0.69, "charge": -1.02, "hydrogen_bonds_accepted": 0}, {"atoms": "Si2–N1", "group": "NH₂", "length_ang": 1.78, "bond_order": 0.68, "charge": -0.94, "hydrogen_bonds_accepted": 1, "angle_from_the_leaving_atom": 120}, {"atoms": "Si2–N3", "group": "NH₃", "length_ang": 1.981, "bond_order": 0.42, "charge": -0.77, "hydrogen_bonds_accepted": 0, "angle_from_the_leaving_atom": 87}, {"atoms": "Si2–O4", "group": "OH", "length_ang": 1.652, "bond_order": 0.76, "charge": -0.93, "hydrogen_bonds_accepted": 0, "angle_from_the_leaving_atom": 120}, {"atoms": "Si2–O10", "group": "O(P)", "length_ang": 1.795, "bond_order": 0.51, "charge": -0.98, "hydrogen_bonds_accepted": 1, "angle_from_the_leaving_atom": 92}], "other_changing_bonds": [{"atoms": "N1–H17", "length_ang": 1.459, "bond_order": 0.3}, {"atoms": "O14–H17", "length_ang": 1.112, "bond_order": 0.54}]}, {"point": "intermediate 2", "what": "an adduct", "molecules": "Si₂H₁₁PN₂O₆ + 4 H₂O", "free_energy_at_25_C_kJ_per_mol": {"ωB97M-V": -59.1, "PBE0-D3(BJ)": -62.2, "r²SCAN-D4": -65.1, "LC-ωPBE-D3(BJ)": -67.6, "ωB97M-V in C-PCM": -53.0}, "energy_without_thermal_terms_by_ωB97M-V_kJ_per_mol": -142.1, "centre": "Si2", "centre's_charge": 1.86, "centre's_neighbours": [{"atoms": "Si2–O5", "group": "O(Si), which leaves", "length_ang": 1.634, "bond_order": 0.7, "charge": -1.02, "hydrogen_bonds_accepted": 0}, {"atoms": "Si2–N1", "group": "NH₃", "length_ang": 1.933, "bond_order": 0.48, "charge": -0.77, "hydrogen_bonds_accepted": 0, "angle_from_the_leaving_atom": 91}, {"atoms": "Si2–N3", "group": "NH₃", "length_ang": 1.935, "bond_order": 0.46, "charge": -0.76, "hydrogen_bonds_accepted": 0, "angle_from_the_leaving_atom": 89}, {"atoms": "Si2–O4", "group": "OH", "length_ang": 1.654, "bond_order": 0.75, "charge": -0.9, "hydrogen_bonds_accepted": 0, "angle_from_the_leaving_atom": 122}, {"atoms": "Si2–O10", "group": "O(P)", "length_ang": 1.665, "bond_order": 0.65, "charge": -0.99, "hydrogen_bonds_accepted": 0, "angle_from_the_leaving_atom": 121}]}, {"point": "saddle 3", "what": "Between the two ends of its descents, Si2–O14 forms.", "unstable_mode_per_cm": "70i", "that_mode_mostly_changes": ["Si2–O14"], "free_energy_at_25_C_kJ_per_mol": {"ωB97M-V": -26.0, "PBE0-D3(BJ)": -25.3, "r²SCAN-D4": -29.9, "LC-ωPBE-D3(BJ)": -32.4, "ωB97M-V in C-PCM": -18.4}, "energy_without_thermal_terms_by_ωB97M-V_kJ_per_mol": -109.0, "centre": "Si2", "centre's_charge": 1.84, "centre's_neighbours": [{"atoms": "Si2–O5", "group": "O(Si), which leaves", "length_ang": 1.656, "bond_order": 0.67, "charge": -1.02, "hydrogen_bonds_accepted": 1}, {"atoms": "Si2–N1", "group": "NH₃", "length_ang": 1.923, "bond_order": 0.47, "charge": -0.76, "hydrogen_bonds_accepted": 0, "angle_from_the_leaving_atom": 95}, {"atoms": "Si2–N3", "group": "NH₃", "length_ang": 1.923, "bond_order": 0.49, "charge": -0.76, "hydrogen_bonds_accepted": 0, "angle_from_the_leaving_atom": 95}, {"atoms": "Si2–O4", "group": "OH", "length_ang": 1.663, "bond_order": 0.74, "charge": -0.9, "hydrogen_bonds_accepted": 0, "angle_from_the_leaving_atom": 112}, {"atoms": "Si2–O10", "group": "O(P)", "length_ang": 1.692, "bond_order": 0.62, "charge": -0.99, "hydrogen_bonds_accepted": 0, "angle_from_the_leaving_atom": 105}, {"atoms": "Si2–O14", "group": "OH₂", "length_ang": 2.892, "bond_order": 0.07, "charge": -0.81, "hydrogen_bonds_accepted": 0, "angle_from_the_leaving_atom": 173}]}, {"point": "intermediate 3", "what": "an adduct", "molecules": "Si₂H₁₃PN₂O₇ + 3 H₂O", "free_energy_at_25_C_kJ_per_mol": {"ωB97M-V": -49.9, "PBE0-D3(BJ)": -51.3, "r²SCAN-D4": -57.6, "LC-ωPBE-D3(BJ)": -60.8, "ωB97M-V in C-PCM": -41.2}, "energy_without_thermal_terms_by_ωB97M-V_kJ_per_mol": -143.0, "centre": "Si2", "centre's_charge": 1.79, "centre's_neighbours": [{"atoms": "Si2–O5", "group": "O(Si), which leaves", "length_ang": 1.736, "bond_order": 0.57, "charge": -1.01, "hydrogen_bonds_accepted": 1}, {"atoms": "Si2–N1", "group": "NH₃", "length_ang": 1.927, "bond_order": 0.47, "charge": -0.75, "hydrogen_bonds_accepted": 0, "angle_from_the_leaving_atom": 91}, {"atoms": "Si2–N3", "group": "NH₃", "length_ang": 1.938, "bond_order": 0.48, "charge": -0.76, "hydrogen_bonds_accepted": 0, "angle_from_the_leaving_atom": 91}, {"atoms": "Si2–O4", "group": "OH", "length_ang": 1.719, "bond_order": 0.63, "charge": -0.93, "hydrogen_bonds_accepted": 0, "angle_from_the_leaving_atom": 96}, {"atoms": "Si2–O10", "group": "O(P)", "length_ang": 1.744, "bond_order": 0.55, "charge": -1.0, "hydrogen_bonds_accepted": 0, "angle_from_the_leaving_atom": 93}, {"atoms": "Si2–O14", "group": "OH₂", "length_ang": 1.89, "bond_order": 0.41, "charge": -0.71, "hydrogen_bonds_accepted": 0, "angle_from_the_leaving_atom": 176}]}, {"point": "saddle 4", "what": "Between the two ends of its descents, H31 moves from O14 to O13.", "unstable_mode_per_cm": "519i", "that_mode_mostly_changes": ["O14–H31", "O13–H31"], "free_energy_at_25_C_kJ_per_mol": {"ωB97M-V": -50.4, "PBE0-D3(BJ)": -55.5, "r²SCAN-D4": -64.1, "LC-ωPBE-D3(BJ)": -63.5, "ωB97M-V in C-PCM": -42.5}, "energy_without_thermal_terms_by_ωB97M-V_kJ_per_mol": -136.8, "note": "By ωB97M-V, with the thermal terms, it lies under a neighbouring minimum, and so is no barrier from that side.", "centre": "Si2", "centre's_charge": 1.79, "centre's_neighbours": [{"atoms": "Si2–O5", "group": "O(Si), which leaves", "length_ang": 1.755, "bond_order": 0.55, "charge": -1.01, "hydrogen_bonds_accepted": 1}, {"atoms": "Si2–N1", "group": "NH₃", "length_ang": 1.936, "bond_order": 0.46, "charge": -0.75, "hydrogen_bonds_accepted": 0, "angle_from_the_leaving_atom": 90}, {"atoms": "Si2–N3", "group": "NH₃", "length_ang": 1.948, "bond_order": 0.46, "charge": -0.75, "hydrogen_bonds_accepted": 0, "angle_from_the_leaving_atom": 90}, {"atoms": "Si2–O4", "group": "OH", "length_ang": 1.73, "bond_order": 0.61, "charge": -0.93, "hydrogen_bonds_accepted": 0, "angle_from_the_leaving_atom": 94}, {"atoms": "Si2–O10", "group": "O(P)", "length_ang": 1.756, "bond_order": 0.54, "charge": -1.0, "hydrogen_bonds_accepted": 0, "angle_from_the_leaving_atom": 91}, {"atoms": "Si2–O14", "group": "OH", "length_ang": 1.812, "bond_order": 0.49, "charge": -0.79, "hydrogen_bonds_accepted": 1, "angle_from_the_leaving_atom": 175}], "other_changing_bonds": [{"atoms": "O13–H31", "length_ang": 1.182, "bond_order": 0.45}, {"atoms": "O14–H31", "length_ang": 1.233, "bond_order": 0.39}]}, {"point": "intermediate 4", "what": "an adduct", "molecules": "Si₂H₁₃PN₂O₇ + 3 H₂O", "free_energy_at_25_C_kJ_per_mol": {"ωB97M-V": -61.1, "PBE0-D3(BJ)": -59.6, "r²SCAN-D4": -65.9, "LC-ωPBE-D3(BJ)": -69.7, "ωB97M-V in C-PCM": -58.6}, "energy_without_thermal_terms_by_ωB97M-V_kJ_per_mol": -146.9, "centre": "Si2", "centre's_charge": 1.79, "centre's_neighbours": [{"atoms": "Si2–O5", "group": "O(Si), which leaves", "length_ang": 1.769, "bond_order": 0.53, "charge": -1.0, "hydrogen_bonds_accepted": 1}, {"atoms": "Si2–N1", "group": "NH₃", "length_ang": 1.951, "bond_order": 0.44, "charge": -0.75, "hydrogen_bonds_accepted": 0, "angle_from_the_leaving_atom": 88}, {"atoms": "Si2–N3", "group": "NH₃", "length_ang": 1.959, "bond_order": 0.44, "charge": -0.75, "hydrogen_bonds_accepted": 0, "angle_from_the_leaving_atom": 89}, {"atoms": "Si2–O4", "group": "OH", "length_ang": 1.732, "bond_order": 0.61, "charge": -0.93, "hydrogen_bonds_accepted": 0, "angle_from_the_leaving_atom": 89}, {"atoms": "Si2–O10", "group": "O(P)", "length_ang": 1.794, "bond_order": 0.49, "charge": -0.98, "hydrogen_bonds_accepted": 0, "angle_from_the_leaving_atom": 90}, {"atoms": "Si2–O14", "group": "OH", "length_ang": 1.745, "bond_order": 0.59, "charge": -0.9, "hydrogen_bonds_accepted": 1, "angle_from_the_leaving_atom": 175}]}, {"point": "saddle 5", "what": "Between the two ends of its descents, Si2–O10 breaks.", "unstable_mode_per_cm": "68i", "that_mode_mostly_changes": ["Si2–O10"], "free_energy_at_25_C_kJ_per_mol": {"ωB97M-V": -21.6, "PBE0-D3(BJ)": -18.7, "r²SCAN-D4": -26.4, "LC-ωPBE-D3(BJ)": -25.7, "ωB97M-V in C-PCM": -15.2}, "energy_without_thermal_terms_by_ωB97M-V_kJ_per_mol": -108.3, "centre": "Si2", "centre's_charge": 1.84, "centre's_neighbours": [{"atoms": "Si2–O5", "group": "O(Si), which leaves", "length_ang": 1.671, "bond_order": 0.66, "charge": -1.02, "hydrogen_bonds_accepted": 0}, {"atoms": "Si2–N1", "group": "NH₃", "length_ang": 1.941, "bond_order": 0.46, "charge": -0.76, "hydrogen_bonds_accepted": 0, "angle_from_the_leaving_atom": 88}, {"atoms": "Si2–N3", "group": "NH₃", "length_ang": 1.938, "bond_order": 0.46, "charge": -0.76, "hydrogen_bonds_accepted": 0, "angle_from_the_leaving_atom": 88}, {"atoms": "Si2–O4", "group": "OH", "length_ang": 1.672, "bond_order": 0.7, "charge": -0.89, "hydrogen_bonds_accepted": 1, "angle_from_the_leaving_atom": 152}, {"atoms": "Si2–O10", "group": "O(P)", "length_ang": 2.704, "bond_order": 0.09, "charge": -1.06, "hydrogen_bonds_accepted": 0, "angle_from_the_leaving_atom": 73}, {"atoms": "Si2–O14", "group": "OH", "length_ang": 1.668, "bond_order": 0.69, "charge": -0.93, "hydrogen_bonds_accepted": 0, "angle_from_the_leaving_atom": 105}]}, {"point": "intermediate 5", "what": "an adduct", "molecules": "Si₂H₁₁N₂O₃⁺ + H₂PO₄⁻ + 3 H₂O", "free_energy_at_25_C_kJ_per_mol": {"ωB97M-V": -51.7, "PBE0-D3(BJ)": -55.5, "r²SCAN-D4": -60.9, "LC-ωPBE-D3(BJ)": -57.5, "ωB97M-V in C-PCM": -41.1}, "energy_without_thermal_terms_by_ωB97M-V_kJ_per_mol": -144.9, "centre": "Si2", "centre's_charge": 1.85, "centre's_neighbours": [{"atoms": "Si2–O5", "group": "O(Si), which leaves", "length_ang": 1.639, "bond_order": 0.69, "charge": -1.02, "hydrogen_bonds_accepted": 0}, {"atoms": "Si2–N1", "group": "NH₃", "length_ang": 1.944, "bond_order": 0.45, "charge": -0.76, "hydrogen_bonds_accepted": 0, "angle_from_the_leaving_atom": 89}, {"atoms": "Si2–N3", "group": "NH₃", "length_ang": 1.945, "bond_order": 0.47, "charge": -0.77, "hydrogen_bonds_accepted": 0, "angle_from_the_leaving_atom": 91}, {"atoms": "Si2–O4", "group": "OH", "length_ang": 1.66, "bond_order": 0.73, "charge": -0.91, "hydrogen_bonds_accepted": 0, "angle_from_the_leaving_atom": 120}, {"atoms": "Si2–O15", "group": "OH", "length_ang": 1.657, "bond_order": 0.72, "charge": -0.9, "hydrogen_bonds_accepted": 1, "angle_from_the_leaving_atom": 118}]}, {"point": "saddle 6", "what": "Between the two ends of its descents, Si2–O15 forms.", "unstable_mode_per_cm": "88i", "that_mode_mostly_changes": ["Si2–O15"], "free_energy_at_25_C_kJ_per_mol": {"ωB97M-V": -7.9, "PBE0-D3(BJ)": -4.6, "r²SCAN-D4": -13.9, "LC-ωPBE-D3(BJ)": -9.3, "ωB97M-V in C-PCM": -0.2}, "energy_without_thermal_terms_by_ωB97M-V_kJ_per_mol": -96.4, "centre": "Si2", "centre's_charge": 1.82, "centre's_neighbours": [{"atoms": "Si2–O5", "group": "O(Si), which leaves", "length_ang": 1.661, "bond_order": 0.67, "charge": -1.03, "hydrogen_bonds_accepted": 0}, {"atoms": "Si2–N1", "group": "NH₃", "length_ang": 1.933, "bond_order": 0.49, "charge": -0.76, "hydrogen_bonds_accepted": 0, "angle_from_the_leaving_atom": 97}, {"atoms": "Si2–N3", "group": "NH₃", "length_ang": 1.927, "bond_order": 0.47, "charge": -0.76, "hydrogen_bonds_accepted": 0, "angle_from_the_leaving_atom": 93}, {"atoms": "Si2–O4", "group": "OH", "length_ang": 1.71, "bond_order": 0.64, "charge": -0.88, "hydrogen_bonds_accepted": 1, "angle_from_the_leaving_atom": 103}, {"atoms": "Si2–O14", "group": "OH", "length_ang": 1.681, "bond_order": 0.71, "charge": -0.91, "hydrogen_bonds_accepted": 0, "angle_from_the_leaving_atom": 110}, {"atoms": "Si2–O15", "group": "OH₂", "length_ang": 2.706, "bond_order": 0.1, "charge": -0.8, "hydrogen_bonds_accepted": 0, "angle_from_the_leaving_atom": 164}]}, {"point": "intermediate 6", "what": "an adduct", "molecules": "Si₂H₁₃N₂O₄⁺ + H₂PO₄⁻ + 2 H₂O", "free_energy_at_25_C_kJ_per_mol": {"ωB97M-V": -36.8, "PBE0-D3(BJ)": -38.1, "r²SCAN-D4": -45.8, "LC-ωPBE-D3(BJ)": -44.9, "ωB97M-V in C-PCM": -33.6}, "energy_without_thermal_terms_by_ωB97M-V_kJ_per_mol": -123.6, "centre": "Si2", "centre's_charge": 1.79, "centre's_neighbours": [{"atoms": "Si2–O5", "group": "O(Si), which leaves", "length_ang": 1.718, "bond_order": 0.6, "charge": -1.03, "hydrogen_bonds_accepted": 0}, {"atoms": "Si2–N1", "group": "NH₃", "length_ang": 1.969, "bond_order": 0.44, "charge": -0.76, "hydrogen_bonds_accepted": 0, "angle_from_the_leaving_atom": 88}, {"atoms": "Si2–N3", "group": "NH₃", "length_ang": 1.965, "bond_order": 0.45, "charge": -0.76, "hydrogen_bonds_accepted": 0, "angle_from_the_leaving_atom": 173}, {"atoms": "Si2–O4", "group": "OH", "length_ang": 1.723, "bond_order": 0.62, "charge": -0.95, "hydrogen_bonds_accepted": 0, "angle_from_the_leaving_atom": 98}, {"atoms": "Si2–O14", "group": "OH", "length_ang": 1.754, "bond_order": 0.56, "charge": -0.86, "hydrogen_bonds_accepted": 1, "angle_from_the_leaving_atom": 96}, {"atoms": "Si2–O15", "group": "OH₂", "length_ang": 1.864, "bond_order": 0.43, "charge": -0.72, "hydrogen_bonds_accepted": 0, "angle_from_the_leaving_atom": 90}]}, {"point": "saddle 7", "what": "Between the two ends of its descents, H25 moves from O15 to O8.", "unstable_mode_per_cm": "572i", "that_mode_mostly_changes": ["O15–H25", "O8–H25"], "free_energy_at_25_C_kJ_per_mol": {"ωB97M-V": -31.7, "PBE0-D3(BJ)": -31.5, "r²SCAN-D4": -42.0, "LC-ωPBE-D3(BJ)": -39.0, "ωB97M-V in C-PCM": -23.7}, "energy_without_thermal_terms_by_ωB97M-V_kJ_per_mol": -114.8, "note": "By ωB97M-V, with the thermal terms, it lies under a neighbouring minimum, and so is no barrier from that side.", "centre": "Si2", "centre's_charge": 1.79, "centre's_neighbours": [{"atoms": "Si2–O5", "group": "O(Si), which leaves", "length_ang": 1.784, "bond_order": 0.51, "charge": -0.99, "hydrogen_bonds_accepted": 1}, {"atoms": "Si2–N1", "group": "NH₃", "length_ang": 1.958, "bond_order": 0.45, "charge": -0.76, "hydrogen_bonds_accepted": 0, "angle_from_the_leaving_atom": 89}, {"atoms": "Si2–N3", "group": "NH₃", "length_ang": 1.965, "bond_order": 0.43, "charge": -0.75, "hydrogen_bonds_accepted": 0, "angle_from_the_leaving_atom": 89}, {"atoms": "Si2–O4", "group": "OH", "length_ang": 1.737, "bond_order": 0.61, "charge": -0.96, "hydrogen_bonds_accepted": 0, "angle_from_the_leaving_atom": 178}, {"atoms": "Si2–O14", "group": "OH", "length_ang": 1.73, "bond_order": 0.6, "charge": -0.93, "hydrogen_bonds_accepted": 0, "angle_from_the_leaving_atom": 88}, {"atoms": "Si2–O15", "group": "OH", "length_ang": 1.802, "bond_order": 0.51, "charge": -0.8, "hydrogen_bonds_accepted": 1, "angle_from_the_leaving_atom": 90}], "other_changing_bonds": [{"atoms": "O8–H25", "length_ang": 1.164, "bond_order": 0.47}, {"atoms": "O15–H25", "length_ang": 1.253, "bond_order": 0.37}]}, {"point": "intermediate 7", "what": "an adduct", "molecules": "Si₂H₁₂N₂O₄ + H₃PO₄ + 2 H₂O", "free_energy_at_25_C_kJ_per_mol": {"ωB97M-V": -28.4, "PBE0-D3(BJ)": -26.9, "r²SCAN-D4": -36.6, "LC-ωPBE-D3(BJ)": -34.5, "ωB97M-V in C-PCM": -22.2}, "energy_without_thermal_terms_by_ωB97M-V_kJ_per_mol": -117.4, "centre": "Si2", "centre's_charge": 1.79, "centre's_neighbours": [{"atoms": "Si2–O5", "group": "O(Si), which leaves", "length_ang": 1.798, "bond_order": 0.5, "charge": -0.98, "hydrogen_bonds_accepted": 1}, {"atoms": "Si2–N1", "group": "NH₃", "length_ang": 1.963, "bond_order": 0.44, "charge": -0.76, "hydrogen_bonds_accepted": 0, "angle_from_the_leaving_atom": 88}, {"atoms": "Si2–N3", "group": "NH₃", "length_ang": 1.967, "bond_order": 0.43, "charge": -0.75, "hydrogen_bonds_accepted": 0, "angle_from_the_leaving_atom": 89}, {"atoms": "Si2–O4", "group": "OH", "length_ang": 1.742, "bond_order": 0.6, "charge": -0.96, "hydrogen_bonds_accepted": 0, "angle_from_the_leaving_atom": 177}, {"atoms": "Si2–O14", "group": "OH", "length_ang": 1.736, "bond_order": 0.59, "charge": -0.93, "hydrogen_bonds_accepted": 0, "angle_from_the_leaving_atom": 87}, {"atoms": "Si2–O15", "group": "OH", "length_ang": 1.773, "bond_order": 0.55, "charge": -0.86, "hydrogen_bonds_accepted": 1, "angle_from_the_leaving_atom": 91}]}, {"point": "saddle 8", "what": "Between the two ends of its descents, H31 moves from O10 to O5.", "unstable_mode_per_cm": "635i", "that_mode_mostly_changes": ["O5–H31", "O10–H31"], "free_energy_at_25_C_kJ_per_mol": {"ωB97M-V": -25.0, "PBE0-D3(BJ)": -24.9, "r²SCAN-D4": -35.1, "LC-ωPBE-D3(BJ)": -32.6, "ωB97M-V in C-PCM": -18.0}, "energy_without_thermal_terms_by_ωB97M-V_kJ_per_mol": -110.9, "note": "By ωB97M-V, with the thermal terms, it lies under a neighbouring minimum, and so is no barrier from that side.", "centre": "Si2", "centre's_charge": 1.79, "centre's_neighbours": [{"atoms": "Si2–O5", "group": "OH(Si), which leaves", "length_ang": 1.857, "bond_order": 0.44, "charge": -0.91, "hydrogen_bonds_accepted": 0}, {"atoms": "Si2–N1", "group": "NH₃", "length_ang": 1.958, "bond_order": 0.45, "charge": -0.76, "hydrogen_bonds_accepted": 0, "angle_from_the_leaving_atom": 88}, {"atoms": "Si2–N3", "group": "NH₃", "length_ang": 1.962, "bond_order": 0.44, "charge": -0.75, "hydrogen_bonds_accepted": 0, "angle_from_the_leaving_atom": 88}, {"atoms": "Si2–O4", "group": "OH", "length_ang": 1.73, "bond_order": 0.61, "charge": -0.96, "hydrogen_bonds_accepted": 0, "angle_from_the_leaving_atom": 175}, {"atoms": "Si2–O14", "group": "OH", "length_ang": 1.729, "bond_order": 0.59, "charge": -0.93, "hydrogen_bonds_accepted": 0, "angle_from_the_leaving_atom": 84}, {"atoms": "Si2–O15", "group": "OH", "length_ang": 1.748, "bond_order": 0.58, "charge": -0.88, "hydrogen_bonds_accepted": 1, "angle_from_the_leaving_atom": 90}], "other_changing_bonds": [{"atoms": "O5–H31", "length_ang": 1.206, "bond_order": 0.41}, {"atoms": "O10–H31", "length_ang": 1.206, "bond_order": 0.42}]}, {"point": "intermediate 8", "what": "an adduct", "molecules": "Si₂H₁₃N₂O₄⁺ + H₂PO₄⁻ + 2 H₂O", "free_energy_at_25_C_kJ_per_mol": {"ωB97M-V": -21.0, "PBE0-D3(BJ)": -18.6, "r²SCAN-D4": -26.8, "LC-ωPBE-D3(BJ)": -27.3, "ωB97M-V in C-PCM": -12.3}, "energy_without_thermal_terms_by_ωB97M-V_kJ_per_mol": -113.4, "centre": "Si2", "centre's_charge": 1.8, "centre's_neighbours": [{"atoms": "Si2–O5", "group": "OH(Si), which leaves", "length_ang": 1.922, "bond_order": 0.38, "charge": -0.84, "hydrogen_bonds_accepted": 0}, {"atoms": "Si2–N1", "group": "NH₃", "length_ang": 1.955, "bond_order": 0.45, "charge": -0.76, "hydrogen_bonds_accepted": 0, "angle_from_the_leaving_atom": 87}, {"atoms": "Si2–N3", "group": "NH₃", "length_ang": 1.955, "bond_order": 0.44, "charge": -0.75, "hydrogen_bonds_accepted": 0, "angle_from_the_leaving_atom": 87}, {"atoms": "Si2–O4", "group": "OH", "length_ang": 1.718, "bond_order": 0.63, "charge": -0.95, "hydrogen_bonds_accepted": 0, "angle_from_the_leaving_atom": 174}, {"atoms": "Si2–O14", "group": "OH", "length_ang": 1.722, "bond_order": 0.6, "charge": -0.92, "hydrogen_bonds_accepted": 0, "angle_from_the_leaving_atom": 81}, {"atoms": "Si2–O15", "group": "OH", "length_ang": 1.732, "bond_order": 0.6, "charge": -0.88, "hydrogen_bonds_accepted": 1, "angle_from_the_leaving_atom": 89}]}, {"point": "saddle 9", "what": "Between the two ends of its descents, Si2–O5 breaks.", "unstable_mode_per_cm": "63i", "that_mode_mostly_changes": ["Si2–O5"], "free_energy_at_25_C_kJ_per_mol": {"ωB97M-V": -9.3, "PBE0-D3(BJ)": -5.6, "r²SCAN-D4": -15.5, "LC-ωPBE-D3(BJ)": -10.8, "ωB97M-V in C-PCM": 2.5}, "energy_without_thermal_terms_by_ωB97M-V_kJ_per_mol": -102.5, "centre": "Si2", "centre's_charge": 1.84, "centre's_neighbours": [{"atoms": "Si2–O5", "group": "OH(Si), which leaves", "length_ang": 2.554, "bond_order": 0.12, "charge": -0.9, "hydrogen_bonds_accepted": 0}, {"atoms": "Si2–N1", "group": "NH₃", "length_ang": 1.948, "bond_order": 0.47, "charge": -0.76, "hydrogen_bonds_accepted": 0, "angle_from_the_leaving_atom": 84}, {"atoms": "Si2–N3", "group": "NH₃", "length_ang": 1.919, "bond_order": 0.47, "charge": -0.76, "hydrogen_bonds_accepted": 0, "angle_from_the_leaving_atom": 80}, {"atoms": "Si2–O4", "group": "OH", "length_ang": 1.674, "bond_order": 0.69, "charge": -0.93, "hydrogen_bonds_accepted": 0, "angle_from_the_leaving_atom": 177}, {"atoms": "Si2–O14", "group": "OH", "length_ang": 1.686, "bond_order": 0.68, "charge": -0.9, "hydrogen_bonds_accepted": 0, "angle_from_the_leaving_atom": 76}, {"atoms": "Si2–O15", "group": "OH", "length_ang": 1.692, "bond_order": 0.67, "charge": -0.88, "hydrogen_bonds_accepted": 1, "angle_from_the_leaving_atom": 79}]}, {"point": "the products' complex", "molecules": "SiH₉N₂O₃⁺ + H₂PO₄⁻ + SiH₄O + 2 H₂O", "free_energy_at_25_C_kJ_per_mol": {"ωB97M-V": -51.9, "PBE0-D3(BJ)": -54.5, "r²SCAN-D4": -62.4, "LC-ωPBE-D3(BJ)": -56.0, "ωB97M-V in C-PCM": -46.1}, "energy_without_thermal_terms_by_ωB97M-V_kJ_per_mol": -137.5, "centre": "Si2", "centre's_charge": 1.85, "centre's_neighbours": [{"atoms": "Si2–O5", "group": "OH(Si), which leaves", "length_ang": 3.834, "bond_order": 0, "charge": -0.92, "hydrogen_bonds_accepted": 1}, {"atoms": "Si2–N1", "group": "NH₃", "length_ang": 1.929, "bond_order": 0.46, "charge": -0.77, "hydrogen_bonds_accepted": 0}, {"atoms": "Si2–N3", "group": "NH₃", "length_ang": 1.977, "bond_order": 0.44, "charge": -0.76, "hydrogen_bonds_accepted": 0}, {"atoms": "Si2–O4", "group": "OH", "length_ang": 1.661, "bond_order": 0.73, "charge": -0.91, "hydrogen_bonds_accepted": 0}, {"atoms": "Si2–O14", "group": "OH", "length_ang": 1.648, "bond_order": 0.74, "charge": -0.94, "hydrogen_bonds_accepted": 0}, {"atoms": "Si2–O15", "group": "OH", "length_ang": 1.663, "bond_order": 0.7, "charge": -0.89, "hydrogen_bonds_accepted": 1}]}], "net_reaction": {"about": "That bond's reaction with the neutral reagent, between separate molecules in the continuum with no explicit water, each at 1 mol/L but for water, which is pure. Against eight measured equilibria, ωB97M-V's net reactions are 28 kJ/mol (109%) too favourable for the four in which HF replaces a borate's OH, and 6 (47%) off on average for the rest.", "smiles": "N[Si](N)(O)O[SiH3] + O >> N[Si](N)(O)O + O[SiH3]", "free_energy_at_25_C_kJ_per_mol": {"ωB97M-V": 6.2, "PBE0-D3(BJ)": 7.1, "r²SCAN-D4": 6.1, "LC-ωPBE-D3(BJ)": 8.2, "CCSD(T)": 8.4, "ωB97M-V in C-PCM": 6.8}, "energy_without_thermal_terms_by_ωB97M-V_kJ_per_mol": 20.0}, "other_saddles_or_held_points": {"about": "These are the structures' own B3LYP-D4 energies, with no thermal terms, above the reactants' complex. None is on the paths above.", "list": [{"between": ["intermediate 1", "an adduct"], "is_a_saddle": true, "energy_kJ_per_mol": 12.7, "changing_bonds_ang": ["Si–O 2.08", "O–H 1.07", "O–H 1.42"]}, {"between": ["intermediate 5", "an adduct"], "is_a_saddle": true, "energy_kJ_per_mol": 17.8, "changing_bonds_ang": ["N–H 1.35", "O–H 1.17", "O–H 1.51", "O–H 1.03"]}, {"between": ["intermediate 2", "an adduct"], "is_a_saddle": true, "energy_kJ_per_mol": 19.5, "changing_bonds_ang": ["O–H 1.19", "O–H 1.23"]}, {"between": ["the reactants' complex", "intermediate 2"], "is_a_saddle": true, "energy_kJ_per_mol": 20.8, "changing_bonds_ang": ["Si–O 2.36", "O–H 1.45", "O–H 1.05"]}, {"between": ["the reactants' complex", "an adduct"], "is_a_saddle": true, "energy_kJ_per_mol": 29.5, "changing_bonds_ang": ["Si–O 2.77"]}]}, "starts_in_the_search": 9951, "doubts": ["Some of these results are doubtful; see the notes after them."], "series": ["Si–OSiH₃, with OH or NH₂ on the centre, in which what changes is the number of NH₂ groups on the centre", "Si(NH₂)₂(OH)–OSiH₃ with each etchant"], "structures_ang": {"the separate cluster": ["N 0.724 0.107 1.628", "Si -0.572 0.125 0.525", "N -0.948 1.754 0.217", "O -1.983 -0.631 0.955", "O -0.111 -0.798 -0.753", "Si 1.092 -1.103 -1.828", "H 1.263 -0.742 1.788", "H 0.705 0.691 2.461", "H -1.824 2.013 -0.232", "H -0.217 2.435 0.027", "H -2.483 -0.242 1.688", "H 0.589 -2.088 -2.815", "H 2.276 -1.665 -1.131", "H 1.488 0.143 -2.530"], "the reactants' complex": ["N -3.372 0.667 0.823", "Si -1.726 0.544 1.115", "N -0.731 1.608 0.016", "O -1.219 -0.956 0.784", "O -1.368 1.106 2.583", "Si -0.381 1.275 3.897", "O 1.899 1.177 0.948", "O 0.704 -2.935 -1.721", "P 1.686 -1.817 -1.153", "O 1.272 -1.438 0.252", "O 3.088 -2.588 -1.122", "O 1.843 -0.694 -2.139", "O -0.650 0.457 -2.574", "O -1.801 -2.031 -1.697", "O 3.210 1.564 -1.488", "H -3.815 0.220 0.024", "H -3.940 1.414 1.216", "H 0.276 1.593 0.320", "H -1.038 2.588 0.019", "H -0.242 -1.152 0.598", "H 0.374 2.542 3.774", "H -1.236 1.310 5.105", "H 0.553 0.128 3.966", "H 2.433 1.450 0.167", "H -0.259 -2.656 -1.750", "H -0.747 1.269 -0.979", "H 1.779 0.209 0.806", "H 3.152 -3.277 -0.438", "H -1.204 -0.338 -2.448", "H 0.269 0.105 -2.504", "H -2.548 -2.634 -1.832", "H -1.834 -1.749 -0.756", "H 2.847 2.286 -2.023", "H 2.727 0.752 -1.788"], "saddle 1": ["N 1.979 -0.437 -0.404", "Si 1.057 -1.131 0.871", "N 2.529 -2.087 1.610", "O 0.212 -2.508 0.646", "O 0.774 -0.298 2.252", "Si -0.496 0.235 3.161", "O -2.721 2.933 0.338", "O -1.988 -1.942 -0.680", "P -1.773 -0.481 -0.943", "O -0.559 -0.042 0.057", "O -2.909 0.476 -0.782", "O -1.161 -0.253 -2.403", "O -0.076 2.410 -0.030", "O 1.025 -1.656 -2.793", "O 0.124 2.251 -2.747", "H 2.996 -0.453 -0.330", "H 1.482 -1.356 -1.964", "H 2.228 -2.662 2.404", "H 3.272 -1.472 1.962", "H -0.660 -2.440 0.169", "H -0.047 0.255 4.572", "H -1.653 -0.680 3.018", "H -0.888 1.602 2.750", "H -0.351 1.000 0.043", "H 0.041 2.520 -1.007", "H 2.967 -2.729 0.939", "H -2.860 2.023 -0.032", "H 1.683 0.449 -0.807", "H -2.987 2.872 1.268", "H -0.976 2.775 0.163", "H 0.901 -2.612 -2.684", "H -0.386 1.413 -2.747", "H -0.367 -0.847 -2.606", "H -0.410 2.873 -3.264"], "intermediate 1": ["N 2.006 0.157 -0.500", "Si 1.173 -0.535 0.851", "N 2.863 -1.293 1.514", "O 0.604 -2.091 0.817", "O 1.029 0.276 2.294", "Si -0.232 0.873 3.169", "O -2.882 3.030 -0.182", "O -1.816 -1.770 -0.441", "P -1.629 -0.289 -0.562", "O -0.406 0.209 0.257", "O -2.903 0.466 -0.071", "O -1.420 0.194 -2.049", "O -0.169 3.049 -0.109", "O 0.790 -0.902 -2.887", "O -0.413 -3.321 -2.263", "H 3.023 0.203 -0.502", "H 1.350 -0.677 -2.103", "H 2.696 -1.858 2.352", "H 3.544 -0.574 1.777", "H -0.301 -2.198 0.456", "H -0.714 2.163 2.624", "H 0.265 1.094 4.549", "H -1.357 -0.093 3.209", "H -0.176 2.082 0.045", "H 0.227 3.155 -0.988", "H 3.322 -1.909 0.836", "H -2.910 1.490 -0.137", "H 1.630 1.014 -0.899", "H -3.227 3.359 -1.026", "H -1.904 3.195 -0.211", "H 0.497 -1.833 -2.740", "H -0.987 -3.643 -2.974", "H -0.562 -0.177 -2.461", "H -1.011 -2.844 -1.643"], "saddle 2": ["N 1.658 0.058 -1.172", "Si 1.265 -0.530 0.462", "N 3.115 -1.217 0.647", "O 0.790 -2.099 0.665", "O 1.581 0.429 1.776", "Si 0.666 1.202 2.908", "O -3.062 2.835 0.490", "O -1.825 -1.924 0.041", "P -1.793 -0.427 -0.177", "O -0.393 0.138 0.305", "O -2.862 0.221 0.802", "O -2.032 0.041 -1.598", "O -0.500 2.883 -0.485", "O 0.000 -0.868 -2.893", "O -0.728 -3.271 -2.100", "H 2.628 -0.027 -1.479", "H 0.783 -0.532 -2.179", "H 3.226 -1.692 1.548", "H 3.821 -0.475 0.620", "H -0.181 -2.237 0.557", "H -0.415 0.322 3.413", "H 0.075 2.449 2.368", "H 1.574 1.548 4.028", "H -0.379 1.956 -0.189", "H -2.147 3.008 0.152", "H 3.368 -1.901 -0.074", "H -3.115 3.302 1.337", "H 1.390 1.036 -1.313", "H -2.973 1.218 0.705", "H 0.106 3.399 0.069", "H -0.166 -1.850 -2.717", "H -1.222 -2.885 -1.333", "H -0.851 -0.435 -2.512", "H -1.402 -3.673 -2.669"], "intermediate 2": ["N -2.241 -0.419 0.287", "Si -0.497 -0.526 1.115", "N 1.266 -0.607 1.907", "O -0.985 -1.647 2.229", "O -0.523 1.076 1.434", "Si -0.968 2.633 1.640", "O 2.464 1.521 0.031", "O 0.667 0.768 -1.868", "P 0.479 -0.733 -1.808", "O 0.158 -1.120 -0.295", "O -0.560 -1.325 -2.712", "O 1.844 -1.492 -2.096", "O -2.571 -2.708 -1.549", "O -1.848 1.850 -1.597", "O 3.893 -0.678 -0.648", "H -2.497 -1.285 -0.219", "H -2.993 -0.213 0.951", "H 1.881 0.073 1.441", "H 1.259 -0.370 2.903", "H 2.813 2.417 -0.080", "H -0.268 3.486 0.653", "H -0.587 3.057 3.010", "H -2.435 2.781 1.481", "H 3.501 0.169 -0.313", "H 4.017 -1.231 0.139", "H 1.704 -1.529 1.820", "H 1.798 1.388 -0.693", "H -2.255 0.345 -0.413", "H 2.630 -1.202 -1.535", "H -1.809 -2.269 -2.009", "H -0.920 1.553 -1.770", "H -2.306 1.733 -2.442", "H -1.902 -1.957 2.211", "H -2.209 -3.537 -1.202"], "saddle 3": ["N -0.730 -2.160 1.536", "Si -0.497 -0.275 1.234", "N -0.464 1.559 0.654", "O -2.006 -0.101 1.912", "O 0.702 -0.091 2.361", "Si 0.899 0.341 3.939", "O 0.712 2.537 -2.506", "O 2.705 -1.129 0.479", "P 1.806 -0.439 -0.670", "O 0.309 -0.702 -0.192", "O 2.052 1.049 -0.674", "O 2.065 -1.207 -1.925", "O -1.264 0.707 -3.182", "O -2.395 -0.394 -0.946", "O 0.228 -1.527 -3.869", "H 0.153 -2.672 1.442", "H -1.107 -2.366 2.467", "H -0.658 2.240 1.395", "H -1.139 1.729 -0.099", "H 1.292 2.722 -3.259", "H 0.200 -0.623 4.824", "H 2.351 0.326 4.226", "H 0.352 1.701 4.167", "H 1.266 2.008 -1.875", "H 2.476 -0.797 1.367", "H 0.470 1.765 0.266", "H -0.265 -2.338 -3.675", "H -1.381 -2.572 0.859", "H -0.574 1.375 -2.957", "H -0.757 -0.084 -3.481", "H -2.016 0.047 -1.748", "H -3.219 0.079 -0.764", "H 0.900 -1.453 -3.141", "H -2.467 0.746 1.835"], "intermediate 3": ["N -0.929 -2.062 1.214", "Si -0.628 -0.177 0.952", "N -0.359 1.711 0.609", "O -1.888 0.112 2.084", "O 0.662 -0.180 2.113", "Si 0.652 0.064 3.738", "O 0.463 2.397 -2.669", "O 2.770 -0.790 0.544", "P 1.933 -0.265 -0.730", "O 0.440 -0.596 -0.361", "O 2.092 1.238 -0.843", "O 2.353 -1.078 -1.921", "O -1.347 0.350 -2.799", "O -1.936 -0.213 -0.412", "O 0.343 -1.638 -3.643", "H -0.050 -2.586 1.174", "H -1.360 -2.262 2.121", "H -0.352 2.275 1.464", "H -1.064 2.121 -0.010", "H 0.930 2.519 -3.508", "H -0.136 -0.975 4.448", "H 2.062 -0.016 4.195", "H 0.113 1.403 4.090", "H 1.131 1.997 -2.051", "H 2.226 -0.613 1.352", "H 0.558 1.844 0.148", "H 0.023 -2.530 -3.441", "H -1.544 -2.461 0.500", "H -0.727 1.124 -2.785", "H -0.792 -0.401 -3.133", "H -1.693 0.030 -1.401", "H -2.816 0.126 -0.189", "H 1.097 -1.484 -3.014", "H -2.227 1.013 2.165"], "saddle 4": ["N -0.583 -2.025 1.498", "Si -0.513 -0.147 1.032", "N -0.405 1.735 0.544", "O -1.581 0.165 2.356", "O 0.932 0.034 2.012", "Si 1.094 0.448 3.591", "O -0.179 2.055 -2.845", "O 2.876 -0.490 0.255", "P 1.847 -0.191 -0.950", "O 0.451 -0.599 -0.364", "O 1.851 1.297 -1.247", "O 2.197 -1.098 -2.098", "O -1.702 -0.081 -2.487", "O -1.913 -0.364 -0.097", "O -0.064 -2.016 -3.257", "H 0.327 -2.476 1.369", "H -0.859 -2.172 2.473", "H -0.321 2.354 1.355", "H -1.215 2.056 0.007", "H 0.124 2.144 -3.761", "H 0.480 -0.549 4.504", "H 2.553 0.499 3.872", "H 0.519 1.787 3.881", "H 0.630 1.809 -2.317", "H 2.390 -0.305 1.102", "H 0.427 1.892 -0.048", "H 0.067 -2.056 -4.217", "H -1.254 -2.538 0.919", "H -1.161 0.753 -2.651", "H -1.121 -0.835 -2.814", "H -1.816 -0.210 -1.317", "H -2.788 -0.143 0.254", "H 0.807 -1.713 -2.881", "H -2.098 0.981 2.328"], "intermediate 4": ["N -0.820 -2.107 1.238", "Si -0.722 -0.177 0.966", "N -0.456 1.735 0.629", "O -1.765 0.117 2.317", "O 0.670 -0.149 2.058", "Si 0.750 0.220 3.658", "O 0.505 2.279 -2.581", "O 2.683 -0.773 0.539", "P 1.864 -0.406 -0.763", "O 0.370 -0.528 -0.412", "O 2.183 1.125 -0.986", "O 2.262 -1.258 -1.918", "O -1.454 0.447 -2.799", "O -2.003 -0.231 -0.217", "O 0.231 -1.563 -3.755", "H 0.106 -2.539 1.300", "H -1.317 -2.338 2.102", "H -0.914 2.305 1.345", "H -0.847 2.017 -0.274", "H 0.845 2.433 -3.476", "H 0.016 -0.750 4.507", "H 2.190 0.151 4.024", "H 0.268 1.593 3.950", "H 1.563 1.590 -1.652", "H 2.085 -0.570 1.323", "H 0.531 2.007 0.619", "H -0.119 -2.462 -3.665", "H -1.317 -2.570 0.473", "H -0.246 1.626 -2.689", "H -0.925 -0.309 -3.143", "H -1.679 0.197 -1.867", "H -2.902 -0.136 0.123", "H 0.977 -1.512 -3.109", "H -2.616 0.536 2.134"], "saddle 5": ["N -1.550 1.682 1.558", "Si 0.284 1.132 1.235", "N 1.936 0.458 0.479", "O -0.158 -0.469 1.431", "O 0.477 2.503 0.299", "Si 0.300 3.146 -1.196", "O 1.245 -2.788 1.434", "O -1.062 -0.238 -3.479", "P -0.759 -0.566 -1.923", "O -0.995 0.664 -1.101", "O -1.552 -1.802 -1.607", "O 0.809 -0.886 -1.900", "O -2.606 -1.482 0.864", "O 0.889 1.548 2.732", "O 1.551 -3.285 -1.206", "H -1.999 1.189 2.336", "H -2.108 1.500 0.717", "H 2.356 -0.279 1.053", "H 2.642 1.188 0.354", "H 0.720 -1.947 1.461", "H 0.994 4.462 -1.138", "H -1.113 3.415 -1.549", "H 0.962 2.349 -2.256", "H 0.729 -3.429 1.945", "H -0.673 0.602 -3.776", "H 1.747 0.038 -0.445", "H 1.056 -1.847 -1.702", "H -1.617 2.684 1.755", "H 1.421 -3.199 -0.223", "H -2.298 -1.689 -0.058", "H -2.738 -2.342 1.291", "H 1.270 2.435 2.797", "H 0.930 -3.976 -1.486", "H -1.092 -0.769 1.306"], "intermediate 5": ["N -3.164 -0.756 -0.225", "Si -1.758 0.013 0.877", "N -0.366 0.797 1.988", "O -2.958 0.445 1.940", "O -1.064 -1.468 0.986", "Si -0.202 -2.699 1.630", "O -0.017 -0.421 -2.369", "O 2.118 0.709 0.633", "P 2.887 -0.366 -0.109", "O 3.919 -1.125 0.657", "O 3.604 0.299 -1.382", "O 1.862 -1.435 -0.721", "O 1.824 1.612 -2.894", "O 0.746 2.639 -0.537", "O -1.369 0.968 -0.420", "H -3.853 -0.061 -0.527", "H -2.788 -1.187 -1.074", "H 0.576 0.670 1.557", "H -0.480 1.805 2.135", "H -2.729 0.928 2.746", "H -1.028 -3.372 2.665", "H 1.039 -2.198 2.265", "H 0.124 -3.676 0.567", "H 0.814 3.481 -0.064", "H -0.638 0.053 -1.766", "H 1.455 2.198 -2.198", "H -0.555 -1.040 -2.885", "H -3.679 -1.488 0.273", "H -0.325 0.378 2.923", "H 1.162 0.888 -2.938", "H 1.152 -1.066 -1.313", "H -0.654 1.654 -0.374", "H 1.366 2.003 -0.077", "H 2.981 0.820 -1.971"], "saddle 6": ["N 0.549 1.587 -0.558", "Si 1.255 -0.211 -0.634", "N 1.749 0.193 -2.454", "O 0.382 -0.555 0.795", "O 2.776 0.132 -0.060", "Si 3.707 -0.237 1.239", "O 0.167 1.528 2.532", "O -2.410 1.354 -0.385", "P -2.835 0.673 0.888", "O -2.533 1.378 2.179", "O -4.407 0.379 0.750", "O -2.233 -0.819 0.927", "O -2.405 -2.576 -1.278", "O 1.195 -1.810 -1.149", "O -1.025 -0.236 -2.091", "H 0.861 2.022 0.319", "H 0.828 2.227 -1.308", "H 2.246 1.080 -2.576", "H 2.360 -0.542 -2.822", "H 0.394 0.152 1.488", "H 3.725 -1.703 1.475", "H 3.200 0.438 2.460", "H 5.084 0.232 0.960", "H 0.408 1.350 3.453", "H -1.226 -0.811 0.867", "H 0.912 0.213 -3.047", "H -4.829 0.085 1.575", "H -0.487 1.603 -0.517", "H -1.897 -3.367 -1.042", "H -2.468 -2.061 -0.445", "H -0.825 1.531 2.507", "H 0.817 -2.410 -0.491", "H -1.372 -1.143 -1.963", "H -1.664 0.325 -1.592"], "intermediate 6": ["N -0.338 -2.555 -1.737", "Si -0.550 -0.625 -1.409", "N 1.280 -0.413 -2.094", "O -1.087 -0.394 -3.029", "O -2.077 -0.979 -0.706", "Si -3.330 -0.052 -0.225", "O 1.078 0.186 4.114", "O 2.427 0.363 0.507", "P 2.272 1.736 1.131", "O 2.556 1.877 2.595", "O 3.285 2.758 0.401", "O 0.815 2.283 0.825", "O -0.937 -0.656 2.507", "O -0.542 1.076 -0.983", "O 0.271 -0.981 0.227", "H -0.070 -2.766 -2.703", "H -1.235 -3.020 -1.574", "H 1.258 0.241 -2.881", "H 1.908 -0.006 -1.385", "H -2.031 -0.558 -3.152", "H -3.760 0.897 -1.286", "H -4.470 -0.951 0.089", "H -3.019 0.737 0.997", "H 0.761 0.680 4.885", "H 1.148 -0.494 0.405", "H 1.738 -1.261 -2.442", "H 1.629 0.833 3.598", "H 0.343 -3.010 -1.122", "H -0.221 -0.329 3.115", "H -1.587 0.063 2.473", "H 0.297 1.801 0.086", "H -0.767 1.653 -1.726", "H 3.237 2.732 -0.569", "H -0.281 -0.865 1.069"], "saddle 7": ["N -1.144 1.549 -0.826", "Si 0.564 0.733 -1.329", "N 2.218 -0.253 -1.718", "O 0.129 0.759 -3.011", "O 1.028 0.755 0.394", "Si 1.937 1.889 1.176", "O -2.243 0.566 1.837", "O 0.808 -2.562 0.341", "P 0.211 -2.475 1.766", "O 0.123 -0.925 2.114", "O -1.302 -2.965 1.716", "O 0.931 -3.257 2.799", "O -2.643 -1.386 0.005", "O 1.343 2.269 -1.492", "O -0.166 -0.901 -1.117", "H -1.900 1.307 -1.472", "H -1.049 2.567 -0.864", "H 2.581 -0.763 -0.908", "H 2.091 -0.936 -2.470", "H -0.315 -0.048 -3.301", "H 1.292 3.224 1.218", "H 3.307 2.010 0.621", "H 2.058 1.406 2.577", "H -2.799 0.797 2.596", "H 0.368 -1.775 -0.395", "H 2.956 0.388 -2.020", "H -1.490 0.050 2.195", "H -1.469 1.316 0.122", "H -3.518 -1.582 -0.361", "H -2.753 -0.631 0.634", "H 0.493 -0.291 1.400", "H 1.340 2.604 -2.398", "H -1.867 -2.467 1.059", "H -1.119 -0.972 -0.887"], "intermediate 7": ["N -1.151 1.548 -0.838", "Si 0.557 0.719 -1.338", "N 2.226 -0.243 -1.730", "O 0.144 0.786 -3.029", "O 1.021 0.741 0.398", "Si 1.918 1.885 1.182", "O -2.235 0.591 1.850", "O 0.844 -2.613 0.354", "P 0.194 -2.479 1.772", "O 0.120 -0.930 2.073", "O -1.311 -2.963 1.677", "O 0.901 -3.261 2.810", "O -2.664 -1.376 0.038", "O 1.341 2.263 -1.470", "O -0.153 -0.893 -1.147", "H -1.909 1.296 -1.478", "H -1.058 2.566 -0.887", "H 2.613 -0.719 -0.910", "H 2.097 -0.955 -2.454", "H -0.308 -0.013 -3.331", "H 1.262 3.214 1.225", "H 3.290 2.016 0.635", "H 2.037 1.401 2.583", "H -2.781 0.816 2.618", "H 0.457 -1.912 -0.338", "H 2.947 0.399 -2.068", "H -1.480 0.070 2.196", "H -1.472 1.325 0.113", "H -3.552 -1.591 -0.286", "H -2.760 -0.613 0.659", "H 0.499 -0.288 1.351", "H 1.344 2.610 -2.371", "H -1.880 -2.438 1.037", "H -1.097 -0.959 -0.896"], "saddle 8": ["N -1.169 1.541 -0.854", "Si 0.525 0.699 -1.357", "N 2.202 -0.256 -1.712", "O 0.161 0.813 -3.045", "O 0.983 0.712 0.442", "Si 1.884 1.893 1.211", "O -2.168 0.589 1.847", "O 0.851 -2.664 0.354", "P 0.197 -2.442 1.779", "O 0.130 -0.912 2.005", "O -1.305 -2.963 1.685", "O 0.910 -3.227 2.817", "O -2.678 -1.361 0.039", "O 1.331 2.229 -1.389", "O -0.178 -0.890 -1.164", "H -1.933 1.269 -1.478", "H -1.081 2.558 -0.932", "H 2.615 -0.674 -0.873", "H 2.065 -1.018 -2.382", "H -0.295 0.031 -3.383", "H 1.205 3.207 1.230", "H 3.252 1.999 0.660", "H 1.988 1.411 2.612", "H -2.666 0.785 2.654", "H 0.484 -1.992 -0.332", "H 2.906 0.369 -2.110", "H -1.394 0.047 2.122", "H -1.483 1.342 0.106", "H -3.572 -1.553 -0.285", "H -2.756 -0.601 0.666", "H 0.562 -0.141 1.183", "H 1.420 2.604 -2.275", "H -1.879 -2.443 1.052", "H -1.115 -0.962 -0.891"], "intermediate 8": ["N -1.161 1.535 -0.886", "Si 0.517 0.676 -1.404", "N 2.193 -0.280 -1.716", "O 0.165 0.784 -3.082", "O 0.994 0.728 0.456", "Si 1.831 1.978 1.229", "O -2.069 0.590 1.832", "O 0.839 -2.708 0.402", "P 0.173 -2.475 1.833", "O 0.133 -0.968 2.081", "O -1.336 -2.998 1.699", "O 0.862 -3.322 2.844", "O -2.668 -1.341 0.040", "O 1.343 2.186 -1.396", "O -0.175 -0.891 -1.146", "H -1.935 1.247 -1.491", "H -1.078 2.550 -0.985", "H 2.652 -0.590 -0.855", "H 2.047 -1.117 -2.288", "H -0.305 0.013 -3.427", "H 1.082 3.248 1.178", "H 3.202 2.109 0.698", "H 1.902 1.521 2.637", "H -2.556 0.788 2.645", "H 0.498 -2.036 -0.276", "H 2.865 0.310 -2.214", "H -1.306 0.016 2.094", "H -1.458 1.351 0.083", "H -3.568 -1.491 -0.289", "H -2.713 -0.582 0.671", "H 0.638 -0.028 1.091", "H 1.395 2.618 -2.258", "H -1.893 -2.460 1.070", "H -1.111 -0.962 -0.870"], "saddle 9": ["N -1.114 1.509 -1.011", "Si 0.469 0.612 -1.707", "N 2.152 -0.298 -1.858", "O 0.049 0.661 -3.327", "O 1.226 0.629 0.732", "Si 1.861 2.000 1.405", "O -1.924 0.645 1.761", "O 0.864 -2.659 0.493", "P 0.102 -2.559 1.899", "O 0.057 -1.096 2.310", "O -1.394 -3.060 1.606", "O 0.727 -3.531 2.840", "O -2.611 -1.271 0.001", "O 1.385 2.021 -1.572", "O -0.148 -0.868 -1.166", "H -1.965 1.122 -1.434", "H -1.142 2.515 -1.204", "H 2.585 -0.395 -0.934", "H 2.053 -1.241 -2.245", "H -0.477 -0.088 -3.641", "H 0.995 3.178 1.155", "H 3.213 2.257 0.858", "H 1.966 1.800 2.875", "H -2.432 0.919 2.539", "H 0.547 -1.977 -0.172", "H 2.813 0.213 -2.450", "H -1.236 0.009 2.086", "H -1.235 1.396 0.008", "H -3.503 -1.350 -0.371", "H -2.623 -0.509 0.633", "H 0.804 -0.047 1.342", "H 0.929 2.872 -1.580", "H -1.910 -2.458 1.002", "H -1.083 -0.947 -0.873"], "the products' complex": ["N -1.493 1.888 -0.782", "Si -0.370 0.688 -1.793", "N 0.773 -0.557 -2.819", "O -0.966 1.382 -3.179", "O -0.599 1.426 1.963", "Si 0.723 2.302 2.423", "O -2.911 -0.706 0.798", "O 0.102 -2.557 0.216", "P 0.467 -2.058 1.688", "O -0.659 -1.205 2.228", "O 0.545 -3.445 2.495", "O 1.846 -1.475 1.736", "O 2.847 -0.499 -0.557", "O 0.946 1.346 -1.052", "O -1.117 -0.664 -1.176", "H -2.496 1.765 -0.949", "H -1.279 2.866 -1.002", "H 0.232 -1.251 -3.344", "H 1.377 -0.075 -3.493", "H -0.660 1.067 -4.040", "H 0.583 3.638 1.798", "H 1.991 1.672 1.985", "H 0.769 2.461 3.901", "H -3.498 -1.473 0.730", "H -0.322 -1.854 -0.357", "H 1.405 -1.076 -2.198", "H -2.177 -0.987 1.400", "H -1.317 1.764 0.231", "H 3.765 -0.227 -0.414", "H 2.533 -0.868 0.311", "H -0.589 0.434 2.085", "H 1.731 0.762 -0.899", "H -0.311 -3.897 2.594", "H -1.873 -0.585 -0.532"]}, "notes_on_the_results": {"doubts": ["For saddle 1: the surface is so flat that the vibrations don't confirm it as a saddle."]}, "run_times": ["search by a learned potential (OrbMol-v2) plus a model of solvation (34 atoms): 1,274 s on 32 vCPUs (AMD EPYC).", "convergence of saddles, with the descents to their ends, by B3LYP-D4 in C-PCM water, in PySCF, 20 runs (34 atoms): 281 to 3,499 s each on 16 vCPUs (AMD EPYC, Intel Xeon).", "relaxation of the lowest candidates by B3LYP-D4 in C-PCM water, in PySCF, 12 runs (34 atoms): 134 to 892 s each on 16 vCPUs (AMD EPYC, Intel Xeon).", "vibrations by B3LYP-D4 in C-PCM water, in PySCF, 20 runs (34 atoms): 1,015 to 1,977 s each on 32 vCPUs (AMD EPYC, Intel Xeon).", "def2-TZVPD single points in PySCF, in four functionals in SMD water, and in ωB97M-V also in C-PCM and a vacuum, 23 runs (34 atoms): 911 to 1,480 s each on 8 vCPUs (AMD EPYC, Intel Xeon).", "search by a learned potential (OrbMol-v2) plus a model of solvation, 4 runs (11 to 20 atoms): 59 to 636 s each on 16 vCPUs (AMD EPYC, Intel Xeon).", "relaxation of the lowest candidates by B3LYP-D4 in C-PCM water, in PySCF, 4 runs (3 to 14 atoms): 17 to 174 s each on 4 vCPUs (AMD EPYC).", "vibrations by B3LYP-D4 in C-PCM water, in PySCF, 3 runs (14 to 20 atoms): 98 to 352 s each on 16 vCPUs (AMD EPYC, Intel Xeon).", "relaxation of the lowest candidates by B3LYP-D4 in C-PCM water, in PySCF, 2 runs (20 atoms): 146 to 182 s each on 8 vCPUs (AMD EPYC).", "def2-TZVPD single points in PySCF, in four functionals in SMD water, and in ωB97M-V also in C-PCM and a vacuum, 6 runs (3 to 20 atoms): 18 to 464 s each on 4 vCPUs (AMD EPYC, Intel Xeon).", "search by a learned potential (OrbMol-v2) plus a model of solvation, 2 runs (3 to 6 atoms): 10 to 18 s each on 4 vCPUs (AMD EPYC).", "vibrations by B3LYP-D4 in C-PCM water, in PySCF, 3 runs (3 to 11 atoms): 7 to 155 s each on 4 vCPUs (AMD EPYC)."]}